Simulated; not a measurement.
{"formula": "MoNi4Pd3", "space_group": "I4/mmm", "property": "orbital make-up of the electronic states", "method": {"name": "r²SCAN, with Löwdin's projections of the states", "program": "our DFT code", "known_error": "In our tests on 61 crystals, our DFT code and VASP agreed within 0.05 eV on a centre and 1 point on a share nine times in ten, but another choice of orbitals often changes a share by 10 to 60% of itself, and typically moves a centre by 0.1 eV, or by 0.3 for an early metal's d and 0.7 for a metal's p."}, "notes": ["Our DFT code projects the states on free atoms' orbitals, made orthogonal by Löwdin's method, and our own script averages over energy, so counts and shares are approximate.", "A shell's centre is the mean energy of the middle 80% of its filled states, over all its element's atoms, and its marks are the means around their 10% and 90% points. Its count includes its share of the bonds, so a formally empty shell has one too.", "Energies are from the Fermi level, and states are counted down to −12 eV, or −17 for Mo 4d. A shell may have gaps between its marks, so its centre is a mean and needn't be a level. Weight in a distant band can pull a mark far out, and the centre too.", "Densities of states are of both spins, and are converged to about 5%, except beside narrow peaks and in dips. Those at the Fermi level are averaged over about 0.1 eV, so beside a steep edge they take in its tail.", "The rest of the states lies in shells that aren't named, such as most elements' outer s, or in no orbital, as between the atoms. Most metals' empty p shells aren't projected on, so their neighbours' counts and shares take in part of that weight."], "structure": {"cell": {"a": 3.807, "c": 14.049}, "sites": [["Mo", "2a", 0, 0, 0], ["Ni", "8g", 0, 0.5, 0.1206], ["Pd", "2b", 0, 0, 0.5], ["Pd", "4e", 0, 0, 0.2516]], "relaxed_in": "r²SCAN", "starting_structure": "a calculated one from the Alexandria database"}, "values": {"filled_shells": {"Mo 4d": {"electrons_per_atom": 5.2, "centre_eV": -3.45, "lower_mark_eV": -5.7, "upper_mark_eV": -1.1}, "Ni 3d": {"electrons_per_atom": 8.8, "centre_eV": -1.85, "lower_mark_eV": -3.9, "upper_mark_eV": -0.6}, "Pd 4d": {"electrons_per_atom": 9.3, "centre_eV": -3.42, "lower_mark_eV": -5.4, "upper_mark_eV": -0.9}}, "states_at_the_fermi_level_per_eV_per_atom": 0.75, "mean_states_per_eV_per_atom_in_ranges_from_the_fermi_level": {"−1.5 to 0 eV": 1.73, "−0.3 to 0 eV": 0.91, "0 to 0.3 eV": 0.91, "0 to 1.5 eV": 0.81}, "shares_at_the_fermi_level_percent": {"Ni 3d": 45, "Pd 4d": 25, "Mo 4d": 20, "the rest": 10}, "states_at_the_fermi_level_per_eV_per_atom_of_its_element": {"Mo 4d": 1.21, "Ni 3d": 0.68, "Pd 4d": 0.51}}, "ground_state": {"method": "r²SCAN", "program": "our DFT code", "energy_above_hull_meV_per_atom": 97, "magnetic_order": "none"}, "notes_on_the_results": {"notes": ["Within 1.5 eV of the Fermi level the density of states, per eV and atom and averaged over about 0.1 eV, is highest (2.44) at the lower end of that range. Within 1.5 eV of the Fermi level it is lowest (0.24) at the upper end of that range."]}, "run_times": {"this_property": ["Our DFT code, r²SCAN single point with density of states (8 atoms, 10×10×10 k-mesh, 18×18×18 k-mesh for the density of states): 21 s on 16 vCPUs (AMD EPYC)."]}}